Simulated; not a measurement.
{"formula": "HgGa2S4", "space_group": "I-4", "property": "relaxed structure and ground state", "method": {"name": "PBE+D3", "program": "dft", "in_general": "The crystal is relaxed with density functional theory in a plane-wave PAW code, using PBE+D3, with spin. That is PBE, a GGA functional, with the D3(BJ) correction for dispersion forces. DFT starts from a learned potential's guess (PET-MAD or PET-OMat) where that lies near the starting structure, and from the starting structure too where the guess goes far. A few collinear magnetic orders are tried wherever a moment survives, and the relaxation keeps the starting symmetry unless such an order lowers it. All this is at 0 K, for perfectly ordered crystals, without zero-point energy, spin–orbit coupling or a Hubbard U."}, "values": {"volume_Å3_per_atom": 22.38, "density_g_per_cm3": 4.96, "formation_energy_eV_per_atom": -0.583, "band_gap_eV": 1.66, "least_direct_gap_eV": 1.66, "magnetic_order": "none"}, "structure": {"cell": {"a": 5.525, "c": 10.263}, "sites": [["Hg", "2a", 0, 0, 0], ["Ga", "2b", 0, 0, 0.5], ["Ga", "2c", 0, 0.5, 0.25], ["S", "8g", 0.2242, 0.2348, 0.6395]], "relaxed_in": "PBE+D3", "starting_structure": "a measured one from the Crystallography Open Database", "before_relaxation": {"space_group": "I-4", "cell": {"a": 5.511, "c": 10.239}, "sites": [["Hg", "2a", 0, 0, 0], ["Ga", "2b", 0, 0, 0.5], ["Ga", "2c", 0, 0.5, 0.25], ["S", "8g", 0.2282, 0.2325, 0.6374]]}}, "measured": ["Measured at an unlisted temperature: a = 5.511 Å and c = 10.239 Å (Schwer and Krämer, Zeitschrift für Kristallographie 190, 103, 1990; COD 8104319). The relaxed volume is 0.7% larger. In the measured cell, the relaxed fractional coordinates put every atom within 0.04 Å of its measured place."], "notes_on_the_results": {"notes": ["Relaxed HgGa₂S₄: space group I-4, 7 atoms in the primitive cell, 22.38 Å³ per atom, 4.96 g/cm³", "Neighbours: Hg has 4 S at 2.55 Å [HgS₄ tetrahedron]. Ga1 has 4 S at 2.29 Å [GaS₄ tetrahedron, angles 103 to 113°]. Ga2 has 4 S at 2.30 Å [GaS₄ tetrahedron, angles 104 to 121°]. S has 2 Ga at 2.29 and 2.30 Å (110° apart) and 1 Hg at 2.55 Å. The shortest Hg–Ga distance is 3.77 Å and Ga–Ga 3.77 Å.", "Formation energy: −0.583 eV per atom, from bcc Hg (space group Im-3m; PBE+D3 puts this form 10 meV per atom lower than α-Hg), α-Ga (space group Cmce) and orthorhombic S₈ (space group Fddd).", "Magnetism: no moments survive from a start with parallel spins.", "Band gap (PBE+D3): 1.66 eV, direct, at Γ."]}, "run_times": {"this_calculation": ["PBE+D3 single point, 2 runs (7 atoms): 6 s (4×4×4 k-mesh, spin-polarised) and 9 s (245 k-points) on 4 vCPUs (AMD EPYC).", "PBE+D3 relaxation (7 atoms, 4×4×4 k-mesh, 5 steps): 9 s on 4 vCPUs (AMD EPYC).", "PBE+D3 single point with band energies, 2 runs (7 atoms, 4×4×4 k-mesh): 4 s (bands at 3 k-points) and 13 s (bands at 80 k-points) on 4 vCPUs (AMD EPYC).", "s-dftd3, D3 dispersion energies at several volumes (7 atoms): 1 s on 4 vCPUs (Intel Xeon).", "Together these used 2.8 vCPU-minutes."]}}